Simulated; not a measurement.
{"formula": "MnInF3", "space_group": "P-1", "property": "refractive index and optical absorption", "method": {"name": "r²SCAN+U+rVV10 by independent particles, moved to HSE06's gap, without excitons, local fields, phonons or spin–orbit coupling", "program": "dft", "known_error": "We have no test on magnets, and in our tests on 54 other crystals with direct gaps over 1.2 eV, it missed the refractive index measured below the gap by 3% on average."}, "notes": ["In a magnet one shift for all transitions is crude, and those within an ion's own shell, which colour many such crystals, are missing.", "Spin–orbit coupling, which is left out, may change the gap and this spectrum.", "The onsets share the error of HSE06's gap. We have no test on such magnets, and in our tests on 44 magnetic insulators of 3d metals HSE06 missed the measured gap by 0.7 eV on average.", "The remaining notes are on the crystal's structure and ground state.", "In our tests on five chlorides and bromides, the gap in r²SCAN with a U was up to 1.5 eV too narrow. We have tested no fluoride, whose gap may be several eV too narrow.", "r²SCAN+U+rVV10 can choose the wrong magnetic order, or give one to a crystal that really has none."], "caution": "The crystal's structure or ground state is in some doubt; see the notes after the results.", "values": {"refractive_index_at_long_wavelengths": 2.03, "electronic_permittivity": 4.14, "refractive_index_at_589_nm": 2.29, "refractive_index_at_589_nm_by_polarisation": {"nearly perpendicular to the bc plane": 1.9, "at 24° from c": 2.0, "at 14° from b": 2.84}, "birefringence_at_long_wavelengths": 0.519, "birefringence_at_589_nm": 0.941, "abbe_number": null, "onset_of_direct_absorption_at_1_per_μm_eV": 2.66, "onset_above_band_gap_eV": 0.61, "onset_of_direct_absorption_at_10_per_μm_eV": 2.74, "direct_absorption_at_589_nm_per_μm": 0, "efficiency_of_an_ideal_solar_cell_0.5_μm_thick_by_direct_absorption_percent": 7.7}, "structure": {"cell": {"a": 4.272, "b": 5.878, "c": 6.909, "alpha": 98.72, "beta": 92.99, "gamma": 109.55}, "sites": [["Mn", "2i", 0.1203, 0.2687, 0.4209], ["In", "2i", 0.3852, 0.7628, 0.1047], ["F", "2i", 0.0489, 0.893, 0.3295], ["F", "2i", 0.0711, 0.3636, 0.146], ["F", "2i", 0.3416, 0.6496, 0.554]], "relaxed_in": "r²SCAN+U+rVV10 (U = 1.7 eV on Mn)", "starting_structure": "a calculated one from the Alexandria database"}, "ground_state": {"method": "r²SCAN+U+rVV10", "program": "dft", "energy_above_hull_meV_per_atom": 88, "magnetic_order": "antiferromagnetic"}, "notes_on_the_results": {"notes": ["Every transition is moved up by 0.52 eV, which makes the least direct gap 2.33 eV, as in HSE06. The band gap in HSE06 is 2.05 eV, and without phonons nothing is absorbed between the two.", "The transition across r²SCAN+U+rVV10's least direct gap is weak: its Kane energy 2|p|²/m is 0.01 eV, as a mean over polarisations. The first transition at that point whose mean Kane energy is 1 eV or more lies 0.60 eV higher.", "Direct absorption that is under 1 per μm, but can still matter in a thick piece, begins at the least direct gap of 2.33 eV.", "Some polarisation reaches 1 per μm at 2.63 eV, and at 3.00 eV all of them do, a spread of 0.37 eV. The first polarisation lies at 15° from b and the last at 36° from c, 86° apart.", "Up to 9 eV, the mean ε₂, smoothed, has peaks of 6.1 at 3.1 eV and 3.7 at 4.8 eV.", "The mean index rises by 0.4158 from 656 to 486 nm, for an Abbe number of 3.1, which doesn't count, since the crystal absorbs at or near those wavelengths.", "Sunlight (AM1.5G) offers 13.5 mA/cm² above the band gap of 2.05 eV, of which a film 500 nm thick on a mirror, with no reflection at its front, absorbs 4.8 by direct transitions. With only the radiative loss of a perfect absorber with that gap, a film's efficiency would be 7.7%.", "The remaining notes are on the crystal's structure and ground state.", "The crystal's relaxation began in space group C2/m with 10 atoms in the primitive cell, and didn't keep that symmetry.", "Another structure of this formula, one from the Materials Project in space group R3m, lies 33 meV per atom below the crystal."]}, "run_times": {"this_property": ["HSE06 single point with band energies (20 atoms, 36 k-points, bands at 6 k-points, spin-polarised): 76 s on 16 vCPUs (AMD EPYC).", "r²SCAN+U+rVV10 single point with independent-particle optics, 2 runs (20 atoms, 120 k-points, spin-polarised): 48 s (1 k-point for the optics, 50 empty bands) and 28 min (86 empty bands) on 16 vCPUs (AMD EPYC).", "Together these used 8.0 vCPU-hours."]}}